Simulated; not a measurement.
{"series": "Core levels after adsorption of SiF2 on Ru(0001)", "what_changes": "how the surface is ended", "about": "These values are gathered from the members' own records, and the series may have further members that aren't given here. A pair of members is compared in the methods that have both. The methods disagree on it if two put it in opposite orders, each by more than any stated margin, and it's otherwise too close to tell if one is within that margin. Signs are counted likewise. A percentage is null where the mean size is within the margin. Agreement between methods doesn't show that they're right.", "quantities": [{"quantity": "Si 2p3/2 binding energy from the Fermi level, in eV", "methods_and_checks": ["Plane-wave PAW DFT in VASP 6.6.1, as the difference of total energies with and without a core hole, corrected on a surface for the hole's periodic images. Each functional takes the same structure, which r²SCAN+rVV10 in our DFT code relaxed, mostly from a learned potential's proposal. Each element's binding energies are tied to one measured line, so the functionals' agreement on their size shows little, and it's their changes between members that test them. The runs have a frozen core, and on our test molecules r²SCAN's 2p shifts of Al, Si, P and S were on average 6 to 7% larger than all-electron PySCF's, by up to 0.6 eV, and some metals' were off by as large a share or more. A small shift whose initial- and final-state parts nearly cancel can be off by a larger one. A member with unlike atoms of an element gives the sort that its note names. Unless the quantity names an element, that atom can be of another element from one member to the next, as the one that binds comes first. Outside metals each face has its own zero, its vacuum level, so a change of binding energy between faces includes that of their potentials, and spectra wouldn't show it as it stands. Members can differ in their site and coverage, and their own records have the known errors."], "members": [{"member": "bare Ru(0001)", "note": "2p3/2 of Si in SiF2, bonded to 2 F, and to 3 Ru of the surface; its sort is unchecked against measurements", "r²SCAN": 100.38, "RPBE": 100.38, "PBEsol": 100.41}, {"member": "Ru(0001), with a full layer of H in fcc hollows", "note": "2p3/2 of Si in SiF2, bonded to 2 F and H, and to 3 Ru of the surface; its sort is unchecked against measurements", "r²SCAN": 101.19, "RPBE": 101.15, "PBEsol": 101.15}, {"member": "Ru(0001), with a quarter layer of O in hcp hollows (2×2)", "note": "2p3/2 of Si in SiF2, bonded to 2 F, and to O and Ru of the surface; its sort is unchecked against measurements", "r²SCAN": 100.93, "RPBE": 100.89, "PBEsol": 100.87}], "agreement": {"margin": 0.1, "all methods": {"on_each_member's_sign": {"agree": 3, "disagree": 0}, "on_each_pair's_order": {"agree": 3, "disagree": 0}}, "RPBE against r²SCAN": {"on_each_member's_sign": {"agree": 3, "disagree": 0}, "on_each_pair's_order": {"agree": 3, "disagree": 0}, "mean_difference": -0.0267, "mean_absolute_difference_as_percent_of_the_mean_size": 0.0, "mean_absolute_difference_in_changes_between_members_as_percent_of_their_mean_size": 4.9}, "PBEsol against r²SCAN": {"on_each_member's_sign": {"agree": 3, "disagree": 0}, "on_each_pair's_order": {"agree": 3, "disagree": 0}, "mean_difference": -0.0233, "mean_absolute_difference_as_percent_of_the_mean_size": 0.0, "mean_absolute_difference_in_changes_between_members_as_percent_of_their_mean_size": 11.1}}}, {"quantity": "shift from free SiF2's Si bonded to 2 F, in eV", "methods_and_checks": ["Plane-wave PAW DFT in VASP 6.6.1, as the difference of total energies with and without a core hole, corrected on a surface for the hole's periodic images. Each functional takes the same structure, which r²SCAN+rVV10 in our DFT code relaxed, mostly from a learned potential's proposal. Each element's binding energies are tied to one measured line, so the functionals' agreement on their size shows little, and it's their changes between members that test them. The runs have a frozen core, and on our test molecules r²SCAN's 2p shifts of Al, Si, P and S were on average 6 to 7% larger than all-electron PySCF's, by up to 0.6 eV, and some metals' were off by as large a share or more. A small shift whose initial- and final-state parts nearly cancel can be off by a larger one. A member with unlike atoms of an element gives the sort that its note names. Unless the quantity names an element, that atom can be of another element from one member to the next, as the one that binds comes first. Outside metals each face has its own zero, its vacuum level, so a change of binding energy between faces includes that of their potentials, and spectra wouldn't show it as it stands. Members can differ in their site and coverage, and their own records have the known errors."], "members": [{"member": "bare Ru(0001)", "note": "2p3/2 of Si in SiF2, bonded to 2 F, and to 3 Ru of the surface; counted from free SiF2's Si bonded to 2 F; its sort is unchecked against measurements", "r²SCAN": -4.78, "RPBE": -4.79, "PBEsol": -4.6}, {"member": "Ru(0001), with a full layer of H in fcc hollows", "note": "2p3/2 of Si in SiF2, bonded to 2 F and H, and to 3 Ru of the surface; counted from free SiF2's Si bonded to 2 F; its sort is unchecked against measurements", "r²SCAN": -4.01, "RPBE": -4.05, "PBEsol": -4.01}, {"member": "Ru(0001), with a quarter layer of O in hcp hollows (2×2)", "note": "2p3/2 of Si in SiF2, bonded to 2 F, and to O and Ru of the surface; counted from free SiF2's Si bonded to 2 F; its sort is unchecked against measurements", "r²SCAN": -4.06, "RPBE": -4.12, "PBEsol": -4.01}], "agreement": {"margin": 0.1, "all methods": {"on_each_member's_sign": {"agree": 3, "disagree": 0}, "on_each_pair's_order": {"agree": 2, "disagree": 0, "too_close_to_tell": 1}}, "RPBE against r²SCAN": {"on_each_member's_sign": {"agree": 3, "disagree": 0}, "on_each_pair's_order": {"agree": 2, "disagree": 0, "too_close_to_tell": 1}, "mean_difference": -0.0367, "mean_absolute_difference_as_percent_of_the_mean_size": 0.9, "mean_absolute_difference_in_changes_between_members_as_percent_of_their_mean_size": 6.5}, "PBEsol against r²SCAN": {"on_each_member's_sign": {"agree": 3, "disagree": 0}, "on_each_pair's_order": {"agree": 2, "disagree": 0, "too_close_to_tell": 1}, "mean_difference": 0.0767, "mean_absolute_difference_as_percent_of_the_mean_size": 1.8, "mean_absolute_difference_in_changes_between_members_as_percent_of_their_mean_size": 23.4}}}, {"quantity": "F 1s binding energy from the Fermi level, in eV", "methods_and_checks": ["Plane-wave PAW DFT in VASP 6.6.1, as the difference of total energies with and without a core hole, corrected on a surface for the hole's periodic images. Each functional takes the same structure, which r²SCAN+rVV10 in our DFT code relaxed, mostly from a learned potential's proposal. Each element's binding energies are tied to one measured line, so the functionals' agreement on their size shows little, and it's their changes between members that test them. The runs have a frozen core, and on our test molecules r²SCAN's 2p shifts of Al, Si, P and S were on average 6 to 7% larger than all-electron PySCF's, by up to 0.6 eV, and some metals' were off by as large a share or more. A small shift whose initial- and final-state parts nearly cancel can be off by a larger one. A member with unlike atoms of an element gives the sort that its note names. Unless the quantity names an element, that atom can be of another element from one member to the next, as the one that binds comes first. Outside metals each face has its own zero, its vacuum level, so a change of binding energy between faces includes that of their potentials, and spectra wouldn't show it as it stands. Members can differ in their site and coverage, and their own records have the known errors."], "members": [{"member": "bare Ru(0001)", "note": "1s of F in SiF2, bonded to Si; its sort is unchecked against measurements", "r²SCAN": 685.13, "RPBE": 685.1, "PBEsol": 685.1}, {"member": "Ru(0001), with a full layer of H in fcc hollows", "note": "1s of F in SiF2, bonded to Si; its sort is unchecked against measurements", "r²SCAN": 685.55, "RPBE": 685.48, "PBEsol": 685.53}, {"member": "Ru(0001), with a quarter layer of O in hcp hollows (2×2)", "note": "1s of F in SiF2, bonded to Si; its sort is unchecked against measurements", "r²SCAN": 685.14, "RPBE": 685.09, "PBEsol": 685.09}], "agreement": {"margin": 0.1, "all methods": {"on_each_member's_sign": {"agree": 3, "disagree": 0}, "on_each_pair's_order": {"agree": 2, "disagree": 0, "too_close_to_tell": 1}}, "RPBE against r²SCAN": {"on_each_member's_sign": {"agree": 3, "disagree": 0}, "on_each_pair's_order": {"agree": 2, "disagree": 0, "too_close_to_tell": 1}, "mean_difference": -0.05, "mean_absolute_difference_as_percent_of_the_mean_size": 0.0, "mean_absolute_difference_in_changes_between_members_as_percent_of_their_mean_size": 9.5}, "PBEsol against r²SCAN": {"on_each_member's_sign": {"agree": 3, "disagree": 0}, "on_each_pair's_order": {"agree": 2, "disagree": 0, "too_close_to_tell": 1}, "mean_difference": -0.0333, "mean_absolute_difference_as_percent_of_the_mean_size": 0.0, "mean_absolute_difference_in_changes_between_members_as_percent_of_their_mean_size": 7.1}}}, {"quantity": "shift from free SiF2's F bonded to Si, in eV", "methods_and_checks": ["Plane-wave PAW DFT in VASP 6.6.1, as the difference of total energies with and without a core hole, corrected on a surface for the hole's periodic images. Each functional takes the same structure, which r²SCAN+rVV10 in our DFT code relaxed, mostly from a learned potential's proposal. Each element's binding energies are tied to one measured line, so the functionals' agreement on their size shows little, and it's their changes between members that test them. The runs have a frozen core, and on our test molecules r²SCAN's 2p shifts of Al, Si, P and S were on average 6 to 7% larger than all-electron PySCF's, by up to 0.6 eV, and some metals' were off by as large a share or more. A small shift whose initial- and final-state parts nearly cancel can be off by a larger one. A member with unlike atoms of an element gives the sort that its note names. Unless the quantity names an element, that atom can be of another element from one member to the next, as the one that binds comes first. Outside metals each face has its own zero, its vacuum level, so a change of binding energy between faces includes that of their potentials, and spectra wouldn't show it as it stands. Members can differ in their site and coverage, and their own records have the known errors."], "members": [{"member": "bare Ru(0001)", "note": "1s of F in SiF2, bonded to Si; counted from free SiF2's F bonded to Si; its sort is unchecked against measurements", "r²SCAN": -3.04, "RPBE": -3.09, "PBEsol": -2.93}, {"member": "Ru(0001), with a full layer of H in fcc hollows", "note": "1s of F in SiF2, bonded to Si; counted from free SiF2's F bonded to Si; its sort is unchecked against measurements", "r²SCAN": -2.66, "RPBE": -2.73, "PBEsol": -2.65}, {"member": "Ru(0001), with a quarter layer of O in hcp hollows (2×2)", "note": "1s of F in SiF2, bonded to Si; counted from free SiF2's F bonded to Si; its sort is unchecked against measurements", "r²SCAN": -2.86, "RPBE": -2.93, "PBEsol": -2.82}], "agreement": {"margin": 0.1, "all methods": {"on_each_member's_sign": {"agree": 3, "disagree": 0}, "on_each_pair's_order": {"agree": 3, "disagree": 0}}, "RPBE against r²SCAN": {"on_each_member's_sign": {"agree": 3, "disagree": 0}, "on_each_pair's_order": {"agree": 3, "disagree": 0}, "mean_difference": -0.0633, "mean_absolute_difference_as_percent_of_the_mean_size": 2.2, "mean_absolute_difference_in_changes_between_members_as_percent_of_their_mean_size": 5.3}, "PBEsol against r²SCAN": {"on_each_member's_sign": {"agree": 3, "disagree": 0}, "on_each_pair's_order": {"agree": 3, "disagree": 0}, "mean_difference": 0.0533, "mean_absolute_difference_as_percent_of_the_mean_size": 1.9, "mean_absolute_difference_in_changes_between_members_as_percent_of_their_mean_size": 26.3}}}, {"quantity": "shift from the substrate's own line, of a surface atom that the species has changed, in eV", "methods_and_checks": ["Plane-wave PAW DFT in VASP 6.6.1, as the difference of total energies with and without a core hole, corrected on a surface for the hole's periodic images. Each functional takes the same structure, which r²SCAN+rVV10 in our DFT code relaxed, mostly from a learned potential's proposal. Each element's binding energies are tied to one measured line, so the functionals' agreement on their size shows little, and it's their changes between members that test them. The runs have a frozen core, and on our test molecules r²SCAN's 2p shifts of Al, Si, P and S were on average 6 to 7% larger than all-electron PySCF's, by up to 0.6 eV, and some metals' were off by as large a share or more. A small shift whose initial- and final-state parts nearly cancel can be off by a larger one. A member with unlike atoms of an element gives the sort that its note names. Unless the quantity names an element, that atom can be of another element from one member to the next, as the one that binds comes first. Outside metals each face has its own zero, its vacuum level, so a change of binding energy between faces includes that of their potentials, and spectra wouldn't show it as it stands. Members can differ in their site and coverage, and their own records have the known errors."], "members": [{"member": "bare Ru(0001)", "note": "3d5/2 of surface Ru bonded to 9 Ru, and to Si of the species; its sort is unchecked against measurements", "r²SCAN": -0.41, "RPBE": -0.41, "PBEsol": -0.41}, {"member": "Ru(0001), with a full layer of H in fcc hollows", "note": "3d5/2 of surface Ru bonded to 2 H and 9 Ru, and to Si of the species; its sort is unchecked against measurements", "r²SCAN": -0.22, "RPBE": -0.22, "PBEsol": -0.26}, {"member": "Ru(0001), with a quarter layer of O in hcp hollows (2×2)", "note": "3d5/2 of surface Ru bonded to 9 Ru, and to Si of the species; its sort is unchecked against measurements", "r²SCAN": -0.27, "RPBE": -0.27, "PBEsol": -0.29}], "agreement": {"margin": 0.1, "all methods": {"on_each_member's_sign": {"agree": 3, "disagree": 0}, "on_each_pair's_order": {"agree": 2, "disagree": 0, "too_close_to_tell": 1}}, "RPBE against r²SCAN": {"on_each_member's_sign": {"agree": 3, "disagree": 0}, "on_each_pair's_order": {"agree": 2, "disagree": 0, "too_close_to_tell": 1}, "mean_difference": 0.0, "mean_absolute_difference_as_percent_of_the_mean_size": 0.0, "mean_absolute_difference_in_changes_between_members_as_percent_of_their_mean_size": 0.0}, "PBEsol against r²SCAN": {"on_each_member's_sign": {"agree": 3, "disagree": 0}, "on_each_pair's_order": {"agree": 2, "disagree": 0, "too_close_to_tell": 1}, "mean_difference": -0.02, "mean_absolute_difference_as_percent_of_the_mean_size": 6.7, "mean_absolute_difference_in_changes_between_members_as_percent_of_their_mean_size": 21.1}}}]}